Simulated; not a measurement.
{"reaction": "ZnCl(NEt2) → ZnCl(NHEt) + C2H4", "what": "Loss of an alkene from NEt2 in chloro(diethylamido)zinc, in the gas", "ligands": {"NEt2": "diethylamido", "NHEt": "ethylamido"}, "about": "Each species is calculated as one uncharged molecule in vacuum, in its lowest form found, whatever its form in a real solid, liquid or vapour. Molecules are chosen to fill series, and some have never been made.", "series": ["Loss of an alkene from X in ZnClX, in the gas", "Loss of an alkene from NEt2 in Zn(NEt2)Z, in the gas"], "method": {"program": "The DFT code, in Gaussian basis sets, with all electrons and scalar relativity (X2C).", "structures": "Shapes, conformers and spins were searched with the learned potential OrbMol-v2. The lowest few of each spin were then relaxed in PBE0-D3(BJ), which also gave the harmonic vibrations. That used x2c-TZVPPall on C and H, and the energies' basis on other atoms.", "energies": "Single points on those structures, each with a search for lower electronic states, in x2c-TZVPPall (quadruple zeta from K on) with added diffuse functions, and with no counterpoise correction. Open shells are unrestricted, and so is a singlet where that lowers it. Each species has the spin that is lowest in ωB97M-V, which is the main method. ωB97M(2) is a double hybrid.", "CCSD(T)": "On restricted Hartree–Fock orbitals, in x2c-TZVPPall, plus MP2's change on going to x2c-QZVPPall with added diffuse functions. Hf to Hg instead have cc-pwCVTZ-PP and cc-pwCVQZ-PP, with core potentials. The valence is correlated, with any shells just under it, and the rest is frozen. It isn't extrapolated to a complete basis.", "thermal_terms": "An ideal gas at 1 bar, of rigid rotors with PBE0-D3(BJ)'s unscaled harmonic vibrations. The entropy of modes under about 100 cm⁻¹ is damped by Grimme's formula. Only one conformer counts, so entropies and free energies of floppy molecules are rough. All the methods share these terms, and the spin–orbit shift.", "charges_and_bond_orders": "Intrinsic charges and spin populations come from the DFT code's own form of intrinsic atomic orbitals, and bond orders are Wiberg–Mayer indices in similar orbitals.", "spin_orbit_coupling": "Only degenerate radicals' first-order lowering is counted, from their PBE0 orbitals, or for a free atom from the DFT code's built-in PBE atom."}, "check_against_measurements": "This kind of step is unchecked, as the check had no such case. On 16 measured enthalpies of reductive elimination (of H2, CH4, SiH4 or a halogen, mostly from groups 13 and 14), ωB97M-V is off by a mean of 11 kJ/mol (3.7%), and passes the marks that were set beforehand.", "check_of_the_search": "Of 139 random reactions that were searched again, with 2.5 times the effort and other random starts, 0 of 263 species and 2 of 32 saddles came out over 4 kJ/mol lower. The largest fall in a barrier was 41 kJ/mol (13%). The reaction enthalpies moved by a mean of 0.1 kJ/mol (0.04%). That leaves out 1 whose repeat hadn't ended.", "products_less_reactants": {"enthalpy_at_298_K_kJ_per_mol": {"ωB97M-V": 82.7, "PBE0-D3(BJ)": 97.2, "r²SCAN-D4": 90.6, "ωB97M(2)": 86.7, "CCSD(T)": 84.1}, "agreement": "The 5 values agree on its sign. They span 15 kJ/mol, or 18% of ωB97M-V's.", "its_parts_kJ_per_mol": {"ωB97M-V electronic energy": 92.4, "spin–orbit shift": 0.0, "PBE0-D3(BJ) zero-point energy": -12.9, "heating to 298 K": 3.1}, "PBE0-D3(BJ)_entropy_at_298_K_J_per_mol_K": 173, "ωB97M-V_Gibbs_energy_at_1_bar_kJ_per_mol": {"298 K": 31, "500 K": -5, "700 K": -41}, "D3(BJ)_dispersion's_part_of_PBE0's_value_kJ_per_mol": 11.3}, "barrier": {"path": "One step, in the reactant's spin, in which a hydrogen moves from the alkyl group's second carbon to the ligand's donor atom, whose bond to that group breaks. No other mechanism was searched, and one may be faster.", "search": "It's the lowest found in 32 tries with the learned potential OrbMol-v2, refined in PBE0-D3(BJ). Only the potential's own saddle, which lies close by, was followed downhill to both sides.", "check_against_measurements": "This kind of step is unchecked, as the check had no such case. A check on 9 measured activation energies (of β-hydride elimination from alkyls of B, Al and Ga, and of the decay of SiH4, Si2H6 and GeH4) missed its marks, as only 5 gave a saddle in PBE0. With ωB97M-V added for such saddles, 9 of the same cases give one, and ωB97M-V is off by a mean of 10 kJ/mol (6.3%), and most on Si2H6, whose saddle lies under its products. Its changes between like molecules are 83% off, and too few are clear for a verdict.", "from_the_separate_reactants_to_the_saddle_without_tunnelling": {"enthalpy_at_298_K_kJ_per_mol": {"ωB97M-V": 277.9, "PBE0-D3(BJ)": 263.6, "r²SCAN-D4": 256.8, "ωB97M(2)": 277.6, "CCSD(T)": 272.8}, "agreement": "The 5 values agree on its sign. They span 21 kJ/mol, or 8% of ωB97M-V's.", "its_parts_kJ_per_mol": {"ωB97M-V electronic energy": 293.2, "spin–orbit shift": 0.0, "PBE0-D3(BJ) zero-point energy": -14.4, "heating to 298 K": -0.9}, "PBE0-D3(BJ)_entropy_at_298_K_J_per_mol_K": 4, "ωB97M-V_Gibbs_energy_at_1_bar_kJ_per_mol": {"298 K": 277, "500 K": 276, "700 K": 274}, "D3(BJ)_dispersion's_part_of_PBE0's_value_kJ_per_mol": -0.8}, "saddle_in_PBE0-D3(BJ)": {"imaginary_wavenumber_cm⁻¹": 1084, "breaking": [{"bond": "C–H", "length_Å": 1.703, "order": 0.29}, {"bond": "N–C", "length_Å": 1.55, "order": 0.87}], "forming": [{"bond": "N–H", "length_Å": 1.149, "order": 0.57}], "moving_hydrogen's_intrinsic_charge_e": 0.27, "centre's_intrinsic_charge_e": 1.25, "atoms_Å": "Zn 0.000 0.000 0.000; Cl 0.256 -1.623 1.279; C 0.553 3.773 -0.828; C 1.006 2.430 -1.262; N -0.267 1.602 -0.950; C -1.142 1.495 -2.137; C -2.496 0.918 -1.791; H -0.592 2.576 -0.434; H 1.053 4.177 0.049; H 0.424 4.517 -1.609; H 1.829 1.997 -0.683; H 1.234 2.303 -2.323; H -1.254 2.514 -2.523; H -0.645 0.902 -2.906; H -3.144 0.913 -2.669; H -2.985 1.510 -1.015; H -2.423 -0.115 -1.434"}}, "rates": {"method": "Transition-state theory for this one path, with no tunnelling or recrossing. It's capped where the step or its reverse would outrun the collisions of hard spheres 5 Å across. It's the forward rate alone, in the high-pressure limit, so a small molecule at a reactor's pressure can be far slower, and a surface far faster. The rates aren't checked against measurements, and an error of 10 kJ/mol changes one 8-fold at 300 °C. The methods share their entropies, whose error can be tenfold too, and isn't in the spread.", "200 °C": {"log10_of_the_rate_per_s": {"ωB97M-V": -17.5, "PBE0-D3(BJ)": -15.9, "r²SCAN-D4": -15.1, "ωB97M(2)": -17.4, "CCSD(T)": -16.9}, "spread_across_methods_in_powers_of_ten": 2.3, "in_ωB97M-V": {"set_by": "the saddle", "ΔH_kJ_per_mol": 278, "log10_of_the_prefactor_of_exp(−ΔH/RT)_per_s": 13.2}}, "300 °C": {"log10_of_the_rate_per_s": {"ωB97M-V": -12.0, "PBE0-D3(BJ)": -10.7, "r²SCAN-D4": -10.1, "ωB97M(2)": -12.0, "CCSD(T)": -11.5}, "spread_across_methods_in_powers_of_ten": 1.9, "in_ωB97M-V": {"set_by": "the saddle", "ΔH_kJ_per_mol": 278, "log10_of_the_prefactor_of_exp(−ΔH/RT)_per_s": 13.3}}, "400 °C": {"log10_of_the_rate_per_s": {"ωB97M-V": -8.2, "PBE0-D3(BJ)": -7.1, "r²SCAN-D4": -6.5, "ωB97M(2)": -8.1, "CCSD(T)": -7.8}, "spread_across_methods_in_powers_of_ten": 1.6, "in_ωB97M-V": {"set_by": "the saddle", "ΔH_kJ_per_mol": 278, "log10_of_the_prefactor_of_exp(−ΔH/RT)_per_s": 13.4}}}, "species": [{"species": "ZnCl(NEt2)", "name": "chloro(diethylamido)zinc", "formula": "C4H10ClNZn", "spin": "singlet", "starts_relaxed": {"by the learned potential": 32, "by DFT, until clearly higher": 1}, "in_PBE0-D3(BJ)": {"bonds_to_the_centre": [{"ligand": "Cl", "count": 1, "distances_Å": {"Zn–Cl": 2.078}, "bond_order": 0.48, "relaxed_force_constant_N_per_m": 257, "ligand's_intrinsic_charge_e": -0.69}, {"ligand": "NEt2", "count": 1, "distances_Å": {"Zn–N": 1.798}, "bond_order": 0.54, "relaxed_force_constant_N_per_m": 356, "ligand's_intrinsic_charge_e": -0.64}], "angles_degrees": {"Cl–Zn–N": [180]}, "centre's_charge_e": {"intrinsic": 1.33, "Bader": 1.08}, "dipole_moment_D": 2.65, "highest_filled_level_eV": -6.04, "orbital_gap_eV": 5.47, "zero_point_energy_kJ_per_mol": 365.2, "entropy_at_298_K_J_per_mol_K": 412, "strongest_harmonic_infrared_bands_[cm⁻¹,km/mol]": [[1231, 88], [1246, 66], [2956, 221], [2962, 96], [3128, 56]], "atoms_Å": "Zn 0.000 0.000 0.000; Cl -0.305 -1.240 1.639; C 1.632 2.487 0.026; C 1.063 2.262 -1.357; N 0.261 1.071 -1.420; C -0.313 0.798 -2.710; C -1.144 -0.466 -2.704; H 0.833 2.598 0.766; H 2.273 1.652 0.328; H 2.239 3.393 0.065; H 1.890 2.206 -2.082; H 0.465 3.141 -1.648; H -0.943 1.643 -3.034; H 0.480 0.705 -3.469; H -1.575 -0.664 -3.686; H -1.973 -0.387 -1.993; H -0.535 -1.334 -2.433"}}, {"species": "ZnCl(NHEt)", "name": "chloro(ethylamido)zinc", "formula": "C2H6ClNZn", "spin": "singlet", "starts_relaxed": {"by the learned potential": 32, "by DFT, until clearly higher": 3}, "in_PBE0-D3(BJ)": {"bonds_to_the_centre": [{"ligand": "Cl", "count": 1, "distances_Å": {"Zn–Cl": 2.076}, "bond_order": 0.48, "relaxed_force_constant_N_per_m": 258, "ligand's_intrinsic_charge_e": -0.69}, {"ligand": "NHEt", "count": 1, "distances_Å": {"Zn–N": 1.794}, "bond_order": 0.57, "relaxed_force_constant_N_per_m": 305, "ligand's_intrinsic_charge_e": -0.64}], "angles_degrees": {"Cl–Zn–N": [176]}, "centre's_charge_e": {"intrinsic": 1.33, "Bader": 1.08}, "dipole_moment_D": 2.63, "highest_filled_level_eV": -6.53, "orbital_gap_eV": 5.72, "zero_point_energy_kJ_per_mol": 218.2, "entropy_at_298_K_J_per_mol_K": 367, "strongest_harmonic_infrared_bands_[cm⁻¹,km/mol]": [[343, 51], [1159, 49], [1310, 68], [2984, 91], [3021, 40]], "atoms_Å": "Zn 0.000 0.000 0.000; Cl -1.063 1.663 0.644; C 1.423 -0.354 -2.656; C 1.703 -1.515 -1.728; N 0.823 -1.485 -0.579; H 2.062 -0.385 -3.540; H 1.612 0.602 -2.154; H 0.382 -0.368 -2.991; H 2.762 -1.487 -1.437; H 1.557 -2.452 -2.282; H 1.002 -2.226 0.079"}}, {"species": "C2H4", "name": "ethylene", "formula": "C2H4", "smiles": "C=C", "spin": "singlet"}], "run_times": ["search over shapes, conformers and spins, with the learned potential OrbMol-v2, 3 runs (6 to 17 atoms): 14 to 74 s each on 4 vCPUs (AMD EPYC).", "PBE0-D3(BJ) relaxations and vibrations, in the DFT code (17 atoms): 131 s on 8 vCPUs (AMD EPYC).", "single points in four functionals, with PBE0's charges and bond orders, in the DFT code, 2 runs (17 atoms): 101 to 104 s each on 8 vCPUs (AMD EPYC).", "PBE0-D3(BJ) relaxations and vibrations, in the DFT code, 2 runs (6 to 11 atoms): 10 to 229 s each on 4 vCPUs (AMD EPYC).", "single points in four functionals, with PBE0's charges and bond orders, in the DFT code, 2 runs (6 to 11 atoms): 17 to 93 s each on 4 vCPUs (AMD EPYC).", "CCSD(T) in a triple-zeta basis, and MP2 in a quadruple-zeta one, in the DFT code, 3 runs (11 to 17 atoms): 63 to 412 s each on 16 vCPUs (AMD EPYC).", "CCSD(T) in a triple-zeta basis, and MP2 in a quadruple-zeta one, in the DFT code (6 atoms): 5 s on 4 vCPUs (AMD EPYC).", "search for the saddle point, with the learned potential OrbMol-v2 (17 atoms): 420 s on 4 vCPUs (AMD EPYC).", "PBE0-D3(BJ) saddle search and vibrations, in the DFT code (17 atoms): 120 s on 8 vCPUs (AMD EPYC)."]}